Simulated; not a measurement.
{"series": "Fluorite oxides with 6 N on anion sites and 3 anion vacancies, in a cell of 32 formula units, stress-free", "what_changes": "the host", "about": "These values are gathered from the members' own records, and the series may have further members that aren't given here. A pair of members is compared in the methods that have both. The methods disagree on it if two put it in opposite orders, each by more than any stated margin, and it's otherwise too close to tell if one is within that margin. Signs are counted likewise. A percentage is null where the mean size is within the margin. Agreement between methods doesn't show that they're right.", "quantities": [{"quantity": "the monoclinic (P2₁/c) phase's energy over the polar phase's, in meV per formula unit", "methods_and_checks": ["DFT, from structures that the learned potential PET-MAD proposed. Each semilocal functional has its own relaxations, and any other method is a single point on those of r²SCAN+rVV10. The nearest checks against measurements follow, for r²SCAN+rVV10. The tetragonal phase's energy over the monoclinic's at 0 K, against the heats of that change in hot HfO2 and ZrO2: 28% too high on 2 values (mark 30%); the change is 98% off. This missed our marks. Whether the dopants with which one lab found a high remanent polarisation (Y, La, Sr, Ba, Nd, Sm and Er) favour polar over monoclinic HfO2, at 6.25%, more than those with a low one (Al, Ga, In, Mg, Co and Ni): 42 of 42 pairs go the right way. This met our marks. The order within either group wasn't tested. Which way HfO2's phases move with more Y, Sr, Ba, Mg or Ce, against experiment: 5 of 6 go the right way. This met our marks. The wrong one is Mg's."], "members": [{"member": "Hf0.5Zr0.5O2", "note": "Its own record lists a doubt. Of two searches for the stress-free polar phase, before any neutral vacancy was added, the less distorted cell was kept, which lay 23% of the way to another phase or variant. The other, at 37%, was 21 meV per formula unit lower in r²SCAN+rVV10.", "r²SCAN+rVV10": -58.3, "r²SCAN": -74.9, "PBEsol": -71.0, "LDA": -58.4, "HSE06": -87.5}, {"member": "HfO2", "r²SCAN+rVV10": -40.6, "r²SCAN": -55.0, "PBEsol": -53.3, "LDA": -43.7, "HSE06": -62.0}], "agreement": {"margin": 2.0, "all methods": {"on_each_member's_sign": {"agree": 2, "disagree": 0}, "on_each_pair's_order": {"agree": 1, "disagree": 0}}, "r²SCAN against r²SCAN+rVV10": {"on_each_member's_sign": {"agree": 2, "disagree": 0}, "on_each_pair's_order": {"agree": 1, "disagree": 0}, "mean_difference": -15.5, "mean_absolute_difference_as_percent_of_the_mean_size": 31.3, "mean_absolute_difference_in_changes_between_members_as_percent_of_their_mean_size": 12.4}, "PBEsol against r²SCAN+rVV10": {"on_each_member's_sign": {"agree": 2, "disagree": 0}, "on_each_pair's_order": {"agree": 1, "disagree": 0}, "mean_difference": -12.7, "mean_absolute_difference_as_percent_of_the_mean_size": 25.7, "mean_absolute_difference_in_changes_between_members_as_percent_of_their_mean_size": 0.0}, "LDA against r²SCAN+rVV10": {"on_each_member's_sign": {"agree": 2, "disagree": 0}, "on_each_pair's_order": {"agree": 1, "disagree": 0}, "mean_difference": -1.6, "mean_absolute_difference_as_percent_of_the_mean_size": 3.2, "mean_absolute_difference_in_changes_between_members_as_percent_of_their_mean_size": 16.9}, "HSE06 against r²SCAN+rVV10": {"on_each_member's_sign": {"agree": 2, "disagree": 0}, "on_each_pair's_order": {"agree": 1, "disagree": 0}, "mean_difference": -25.3, "mean_absolute_difference_as_percent_of_the_mean_size": 51.2, "mean_absolute_difference_in_changes_between_members_as_percent_of_their_mean_size": 44.1}}}, {"quantity": "the tetragonal (P4₂/nmc) phase's energy over the polar phase's, in meV per formula unit", "methods_and_checks": ["DFT, from structures that the learned potential PET-MAD proposed. Each semilocal functional has its own relaxations, and any other method is a single point on those of r²SCAN+rVV10. The nearest checks against measurements follow, for r²SCAN+rVV10. The tetragonal phase's energy over the monoclinic's at 0 K, against the heats of that change in hot HfO2 and ZrO2: 28% too high on 2 values (mark 30%); the change is 98% off. This missed our marks. Whether the dopants with which one lab found a high remanent polarisation (Y, La, Sr, Ba, Nd, Sm and Er) favour polar over monoclinic HfO2, at 6.25%, more than those with a low one (Al, Ga, In, Mg, Co and Ni): 42 of 42 pairs go the right way. This met our marks. The order within either group wasn't tested. Which way HfO2's phases move with more Y, Sr, Ba, Mg or Ce, against experiment: 5 of 6 go the right way. This met our marks. The wrong one is Mg's."], "members": [{"member": "Hf0.5Zr0.5O2", "note": "Its own record lists a doubt. Of two searches for the stress-free polar phase, before any neutral vacancy was added, the less distorted cell was kept, which lay 23% of the way to another phase or variant. The other, at 37%, was 21 meV per formula unit lower in r²SCAN+rVV10.", "r²SCAN+rVV10": -51.6, "r²SCAN": -44.0, "PBEsol": -45.8, "LDA": -61.8, "HSE06": -46.0}, {"member": "HfO2", "note": "Its own record lists a doubt. Of the Hf and Zr that could have eight bonds in the tetragonal cell, fewer keep them in r²SCAN (50%) and PBEsol (55%) than in r²SCAN+rVV10 (80%). So that cell has distorted there, and part of the difference between the functionals is one of structure.", "r²SCAN+rVV10": -16.6, "PBEsol": -14.6, "LDA": -24.4, "HSE06": -9.8}]}, {"quantity": "the polar phase's gap, in eV", "methods_and_checks": ["DFT, from structures that the learned potential PET-MAD proposed. Each semilocal functional has its own relaxations, and any other method is a single point on those of r²SCAN+rVV10. The gap counts a defect's level. The nearest checks against measurements follow. The HSE06 gap, against a film of Hf0.5Zr0.5O2: 6% too high on 1 value (mark 10%). This met our marks."], "members": [{"member": "Hf0.5Zr0.5O2", "note": "Its own record lists a doubt. Of two searches for the stress-free polar phase, before any neutral vacancy was added, the less distorted cell was kept, which lay 23% of the way to another phase or variant. The other, at 37%, was 21 meV per formula unit lower in r²SCAN+rVV10.", "r²SCAN+rVV10": 3.49, "r²SCAN": 3.52, "PBEsol": 3.08, "LDA": 3.07, "HSE06": 4.43}, {"member": "HfO2", "r²SCAN+rVV10": 3.86, "r²SCAN": 3.91, "PBEsol": 3.43, "LDA": 3.39, "HSE06": 4.8}], "agreement": {"margin": 0.03, "all methods": {"on_each_member's_sign": {"agree": 2, "disagree": 0}, "on_each_pair's_order": {"agree": 1, "disagree": 0}}, "r²SCAN against r²SCAN+rVV10": {"on_each_member's_sign": {"agree": 2, "disagree": 0}, "on_each_pair's_order": {"agree": 1, "disagree": 0}, "mean_difference": 0.04, "mean_absolute_difference_as_percent_of_the_mean_size": 1.1, "mean_absolute_difference_in_changes_between_members_as_percent_of_their_mean_size": 5.4}, "PBEsol against r²SCAN+rVV10": {"on_each_member's_sign": {"agree": 2, "disagree": 0}, "on_each_pair's_order": {"agree": 1, "disagree": 0}, "mean_difference": -0.42, "mean_absolute_difference_as_percent_of_the_mean_size": 11.4, "mean_absolute_difference_in_changes_between_members_as_percent_of_their_mean_size": 5.4}, "LDA against r²SCAN+rVV10": {"on_each_member's_sign": {"agree": 2, "disagree": 0}, "on_each_pair's_order": {"agree": 1, "disagree": 0}, "mean_difference": -0.445, "mean_absolute_difference_as_percent_of_the_mean_size": 12.1, "mean_absolute_difference_in_changes_between_members_as_percent_of_their_mean_size": 13.5}, "HSE06 against r²SCAN+rVV10": {"on_each_member's_sign": {"agree": 2, "disagree": 0}, "on_each_pair's_order": {"agree": 1, "disagree": 0}, "mean_difference": 0.94, "mean_absolute_difference_as_percent_of_the_mean_size": 25.6, "mean_absolute_difference_in_changes_between_members_as_percent_of_their_mean_size": 0.0}}}]}